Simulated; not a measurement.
{"formula": "CoO", "space_group": "Fm-3m", "property": "the elastic constants, and the bulk, shear and Young's moduli, in a hybrid", "method": {"name": "small strains in a hybrid, starting from the crystal as relaxed in r²SCAN0", "program": "dft", "run_in": "r²SCAN0", "as_run": ["The DFT code strained the relaxed crystal in r²SCAN0. Its stresses aren't corrected for its coarse k-mesh, since r²SCAN may not hold this insulator's state."], "in_general": "The crystal is strained slightly along each independent direction, in the hybrid that relaxed it and its own magnetic order. Each cell's atoms are relaxed on a coarse k-mesh, and r²SCAN's change of stress on a fine one corrects for that, except in a magnetic or correlated insulator, or where a strain nearly closes r²SCAN's gap. The moduli are Hill's means at 0 K. The DFT code relaxes the crystal and each strained cell's atoms, and gives the stresses. Our own scripts combine them and fit the constants."}, "caution": "Some of these results are doubtful; see the notes after them.", "values": {"bulk_modulus_in_GPa": 206, "shear_modulus_in_GPa": 90, "Young's_modulus_in_GPa": 237}, "structure": {"cell": {"a": 4.235}, "sites": [["Co", "4a", 0, 0, 0], ["O", "4b", 0.5, 0.5, 0.5]], "relaxed_in": "r²SCAN0", "starting_structure": "a measured one from the Crystallography Open Database"}, "notes_on_the_results": {"notes": ["The DFT code strained the relaxed crystal in r²SCAN0. Its stresses aren't corrected for its coarse k-mesh, since r²SCAN may not hold this insulator's state.", "Elastic constants in GPa (atoms relaxed under strains of about 1%, averaged over magnetic domains): C₁₁ = 326, C₁₂ = 146, C₄₄ = 90.7.", "A polycrystal, by Hill's mean: bulk modulus 206 GPa, shear modulus 90.4 GPa, Young's modulus 237 GPa, Poisson's ratio 0.31."]}, "run_times": {"this_calculation": ["r²SCAN0 relaxation in a fixed cell for the elastic constants, 5 runs (4 atoms, 196 k-points, spin-polarised, 1 step): 43 to 87 s each on 16 vCPUs (AMD EPYC), summing to 5.8 min."]}}